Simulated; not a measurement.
{"formula": "Fe(BF4)2", "space_group": "C2/m", "property": "orbital make-up of the electronic states", "method": {"name": "r²SCAN+U+rVV10 (U = 2.5 eV on Fe), with Löwdin's projections of the states", "program": "our DFT code", "known_error": "In our tests on eleven compounds of Cr to Ni, VASP's U, which acts on other orbitals than our DFT code's, gave the d states 1 to 9 points more of the valence edge, in one made the lowest empty state another band's, and moved the d states' centre up by up to 0.4 eV and the anion's p down by up to 0.6 in the five where those were compared, while another choice of orbitals often changes a share by 10 to 60% of itself."}, "notes": ["Our DFT code projects the states on free atoms' orbitals, made orthogonal by Löwdin's method, and our own script averages over energy, so counts and shares are approximate.", "A shell's centre is the mean energy of the middle 80% of its filled states, over all its element's atoms, and its marks are the means around their 10% and 90% points. Its count includes its share of the bonds, so a formally empty shell has one too.", "What a shell has below the lowest energy that is counted, as in the 2s bands of N, O and F, is left out, so its count can be short.", "Energies are from the valence-band top, and states are counted down to −12 eV. A shell may have gaps between its marks, so its centre is a mean and needn't be a level. Weight in a distant band can pull a mark far out, and the centre too.", "The U lowers the filled states of the shell that it acts on and raises the empty ones, so these figures depend on its size.", "The shares of the highest filled and the lowest empty state are means over any states that are degenerate with them. Those within 0.3 eV can differ, since a flatter band nearby can outweigh that state.", "The rest of the states lies in shells that aren't named, such as most elements' outer s, or in no orbital, as between the atoms. Most metals' empty p shells aren't projected on, so their neighbours' counts and shares take in part of that weight.", "The remaining notes are on the crystal's structure and ground state.", "In our tests on five chlorides and bromides, the gap in r²SCAN with a U was up to 1.5 eV too narrow. We have tested no fluoride, whose gap may be several eV too narrow.", "r²SCAN+U+rVV10 can choose the wrong magnetic order, or give one to a crystal that really has none."], "caution": "The crystal's structure or ground state is in some doubt; see the notes after the results.", "values": {"filled_shells": {"Fe 3d": {"electrons_per_atom": 6.1, "centre_eV": -3.16, "lower_mark_eV": -6.2, "upper_mark_eV": -0.3}, "B 2p": {"electrons_per_atom": 0.8, "centre_eV": -7.25, "lower_mark_eV": -8.0, "upper_mark_eV": -5.5}, "F 2p": {"electrons_per_atom": 5.5, "centre_eV": -5.03, "lower_mark_eV": -8.0, "upper_mark_eV": -3.1}}, "shares_within_0.3_eV_of_the_valence_band_top_percent": {"Fe 3d": 96, "F 2p": 3, "the rest": 1}, "shares_within_0.3_eV_of_the_conduction_band_bottom_percent": {"Fe 3d": 95, "F 2p": 3, "the rest": 2}, "shares_of_the_highest_filled_state_percent": {"Fe 3d": 96, "F 2p": 3, "the rest": 1}, "shares_of_the_lowest_empty_state_percent": {"Fe 3d": 95, "F 2p": 3, "the rest": 2}}, "structure": {"cell": {"a": 9.379, "b": 5.655, "c": 4.838, "beta": 103.61}, "sites": [["Fe", "2a", 0, 0, 0], ["B", "4i", 0.1982, 0, 0.6709], ["F", "4i", 0.1578, 0, 0.3658], ["F", "4i", 0.3454, 0, 0.7611], ["F", "8j", 0.1295, 0.1966, 0.7686]], "relaxed_in": "r²SCAN+U+rVV10 (U = 2.5 eV on Fe)", "starting_structure": "a calculated one from the Alexandria database"}, "ground_state": {"method": "r²SCAN+U+rVV10", "program": "our DFT code", "energy_above_hull_meV_per_atom": 27, "magnetic_order": "antiferromagnetic", "kind_of_order_is_decided_in_this_method": false}, "notes_on_the_results": {"notes": ["The remaining notes are on the crystal's structure and ground state.", "The magnetic order is undecided, since the lowest states are too close to rank with confidence.", "The gap depends on the order: in r²SCAN+U+rVV10 and on the same k-points, another state, with a net moment of 4.0 μB per formula unit, has a gap that is 0.06 eV narrower.", "The electrons with a U may settle in several states, and this is the lowest that a search found in this cell."]}, "run_times": {"this_property": ["Our DFT code, r²SCAN+U+rVV10 single point with density of states (22 atoms, 5×5×5 k-mesh, 12×12×12 k-mesh for the density of states, spin-polarised): 4.2 min on 16 vCPUs (AMD EPYC)."]}}